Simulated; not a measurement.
{"formula": "Na2GaBSe4", "space_group": "I-4", "property": "refractive index and optical absorption", "method": {"name": "r²SCAN by independent particles, moved to HSE06's gap, without excitons, local fields, phonons or spin–orbit coupling", "program": "dft", "known_error": "In our tests on 54 crystals with direct gaps over 1.2 eV, it missed the refractive index measured below the gap by 3% on average, while Abbe numbers were about a quarter too high, and absorption near the edge was often only half the measured."}, "notes": ["The onsets share the error of HSE06's gap. In our tests on 150 semiconductors to which it gave 1 to 4 eV, HSE06 missed the measured gap by 0.3 eV on average, and was up to about 1 eV too narrow in ionic ones.", "The remaining notes are on the crystal's structure and ground state.", "The gap in r²SCAN is typically 20 to 30% too narrow, by our tests."], "structure": {"cell": {"a": 6.465, "c": 8.833}, "sites": [["Na", "2a", 0, 0, 0], ["Na", "2c", 0, 0.5, 0.25], ["Ga", "2b", 0, 0, 0.5], ["B", "2d", 0, 0.5, 0.75], ["Se", "8g", 0.1695, 0.2805, 0.6312]], "relaxed_in": "r²SCAN", "starting_structure": "a calculated one from the Alexandria database"}, "values": {"refractive_index_at_long_wavelengths": 2.33, "electronic_permittivity": 5.45, "refractive_index_at_589_nm": 2.47, "refractive_index_at_589_nm_by_polarisation": {"across c": 2.49, "along c": 2.43}, "birefringence_at_long_wavelengths": 0.073, "birefringence_at_589_nm": 0.065, "abbe_number": 13, "onset_of_direct_absorption_at_1_per_μm_eV": 3.28, "onset_above_band_gap_eV": 0.17, "onset_of_direct_absorption_at_10_per_μm_eV": 4.0, "direct_absorption_at_589_nm_per_μm": 0, "efficiency_of_an_ideal_solar_cell_0.5_μm_thick_by_direct_absorption_percent": 2.3}, "ground_state": {"method": "r²SCAN", "program": "dft", "energy_above_hull_meV_per_atom": 39, "magnetic_order": "none"}, "notes_on_the_results": {"notes": ["Every transition is moved up by 0.40 eV, which makes the least direct gap 3.11 eV, as in HSE06. That is also its band gap.", "The transition across r²SCAN's least direct gap, at Γ, is allowed: its Kane energy 2|p|²/m is 3.18 eV, as a mean over polarisations (0.00 across c and 9.6 along c).", "Some polarisation reaches 1 per μm at 3.14 eV, and at 3.81 eV all of them do, a spread of 0.68 eV. By axis, it is first reached at 3.81 eV across c and 3.14 eV along c.", "Up to 10 eV, the mean ε₂, smoothed by 0.1 eV, has peaks of 6.9 at 4.2 eV, 10 at 5.7 eV and 8.4 at 6.7 eV.", "Sunlight (AM1.5G) offers 1.3 mA/cm² above the band gap of 3.11 eV, of which a film 500 nm thick on a mirror, with no reflection at its front, absorbs 0.9. With only the radiative loss of a perfect absorber with that gap, a film's efficiency would be 2.3%."]}, "run_times": {"this_property": ["HSE06 single point with band energies (8 atoms, 4×4×4 k-mesh, bands at 3 k-points): 10 s on 16 vCPUs (AMD EPYC).", "r²SCAN single point with independent-particle optics (8 atoms, 108 k-points, 84 bands, k·p interpolation between the k-points): 67 s on 4 vCPUs (Intel Xeon).", "r²SCAN single point with independent-particle optics (8 atoms, 108 k-points, 1 k-point for the optics, 17 empty bands): 19 s on 4 vCPUs (Intel Xeon).", "Together these used 8.4 vCPU-minutes."]}}